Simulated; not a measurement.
{"material": "amorphous Ni₅₄N₂₇Zr₁₉", "nominal_atomic_percent": {"N": 27.0, "Ni": 54.0, "Zr": 19.0}, "how_its_cells_were_made": "The learned potential PET-MAD-S 1.6 cooled 6 melts of about 100 atoms (starting temperature 2800 to 3300 K) at 62 to 74 K/ps, with its pressure corrected to DFT's, to 45% of their starting temperature, and then to 300 K in a few ps. VASP, in r²SCAN at one k-point, without spin, then relaxed each glass's atoms and volume at 0 K. Springs keep nitrogen atoms from pairing while a cell is hot, so a real melt might lose that nitrogen as gas. So fast a quench leaves more disorder than a real glass has, and the composition may really crystallise or unmix.", "caution": "Some of these results are doubtful; see the notes after them.", "cell": "Number 5 of 6. One cell's values scatter about the glass's.", "atoms_in_the_cell": {"N": 26, "Ni": 53, "Zr": 19}, "structure": {"method": "A learned potential's quench, relaxed in r²SCAN by VASP.", "cubic_cell_side_angstrom": 10.536, "positions_angstrom": {"N": [[1.44, 2.0, 4.42], [5.17, 2.11, 7.91], [1.09, 3.01, 1.27], [5.88, 5.81, 0.66], [1.63, 4.7, 8.65], [9.24, 3.11, 8.66], [0.51, 8.25, 10.23], [9.61, 5.19, 0.51], [1.95, 5.67, 1.68], [6.72, 2.92, 10.44], [2.58, 0.49, 6.69], [10.51, 0.55, 10.39], [6.55, 5.17, 8.06], [5.62, 7.94, 2.52], [2.83, 2.34, 9.33], [8.43, 10.27, 8.52], [4.04, 3.09, 1.11], [2.68, 8.63, 1.16], [4.44, 5.13, 3.08], [3.56, 6.49, 9.94], [8.43, 10.48, 1.7], [7.52, 7.85, 9.97], [3.43, 9.14, 4.0], [5.1, 8.59, 8.16], [5.53, 0.19, 0.69], [4.39, 2.03, 3.78]], "Ni": [[0.71, 0.32, 4.14], [1.27, 9.91, 0.59], [0.7, 6.1, 4.72], [8.37, 0.74, 3.59], [2.63, 7.54, 4.36], [4.4, 0.14, 3.94], [0.22, 7.99, 8.47], [5.04, 8.43, 4.34], [5.71, 2.32, 6.13], [0.96, 9.81, 7.07], [9.88, 9.56, 2.72], [4.19, 7.55, 6.74], [3.05, 5.59, 5.77], [6.24, 2.01, 3.89], [1.55, 3.77, 4.95], [8.03, 2.3, 5.46], [9.51, 0.41, 5.7], [6.97, 7.31, 3.58], [7.94, 5.43, 6.85], [8.06, 5.34, 3.24], [5.03, 9.73, 9.7], [6.54, 10.44, 5.14], [7.56, 0.53, 7.11], [8.73, 6.7, 5.0], [2.64, 9.6, 5.51], [9.14, 9.08, 7.11], [8.38, 3.67, 0.51], [5.25, 5.17, 6.73], [9.42, 4.48, 4.94], [9.8, 3.24, 6.81], [1.69, 7.49, 6.63], [3.02, 5.92, 8.18], [5.02, 6.1, 4.52], [4.93, 1.45, 2.0], [0.26, 8.49, 4.79], [8.46, 9.06, 4.68], [10.02, 6.7, 6.77], [1.07, 4.97, 6.89], [6.82, 4.29, 4.95], [3.27, 1.73, 5.33], [4.38, 3.79, 4.44], [3.8, 10.07, 1.15], [2.62, 5.32, 3.42], [7.33, 1.53, 1.07], [10.15, 2.39, 4.33], [2.11, 9.57, 2.86], [1.39, 1.78, 10.32], [8.48, 7.12, 8.52], [9.33, 7.36, 2.95], [8.22, 3.09, 3.05], [6.97, 9.13, 8.53], [2.31, 0.76, 8.47], [1.11, 1.63, 6.31]], "Zr": [[3.24, 3.27, 7.48], [6.5, 9.78, 2.39], [0.9, 7.49, 1.61], [4.76, 10.52, 7.11], [2.51, 4.25, 0.1], [2.54, 2.04, 2.56], [5.88, 4.02, 1.75], [6.79, 7.84, 6.23], [9.96, 1.52, 1.61], [4.15, 6.77, 1.6], [9.98, 1.16, 8.42], [10.04, 5.01, 9.01], [0.04, 4.57, 2.32], [2.69, 8.35, 9.48], [4.79, 1.85, 9.99], [7.11, 3.17, 8.32], [9.13, 9.39, 10.4], [7.92, 6.42, 0.92], [5.66, 6.66, 9.23]]}}, "density": {"method": "The volume that VASP's r²SCAN gave after the learned potential's quench.", "known_error": "Against 31 measured amorphous metals it was 3% high on average, and its root-mean-square error in a change was 9%.", "g_per_cm3": 7.39}, "resistivity": {"method": "Calculated by the Kubo–Greenwood formula, in r²SCAN without spin, by our plane-wave PAW DFT code, at 500 eV on a shifted 3×3×3 mesh. The formula's delta function is broadened to a half-width of 0.1 eV at 1/e of its height. The conductivity is averaged over the axes. The structure is VASP's relaxed one, with no thermal motion, so the temperature enters only by the Fermi function. Spin–orbit coupling, localisation beyond the cell, and a real sample's impurities, voids and surfaces are left out.", "known_error": "It narrowly missed our bar on 93 measured amorphous metals with under 40% of Mn, Fe and Co. It was about 10% low on average, and the root-mean-square error of the logarithm was 26% (32% among films), against 53% for one constant. By a split made afterwards, the 71 that are based on transition metals give 21% against 28%, with 83% of clearly different pairs in the right order, where our bar is 85%. All ten that measure over 300 µΩ cm came out at 0.4 to 0.7 of that. Only one of the 93 held nitrogen, and none was a boride or phosphide of an early transition metal.", "cautions": ["Some of these results are doubtful; see the notes after them."], "at_300_k_microohm_cm": 276.0, "at_other_broadenings_microohm_cm": {"0.05 eV": 288.0, "0.2 eV": 252.0, "0.4 eV": 226.0}, "notes_on_the_results": {"cautions": ["In this cell, the program found no broadening at which the conductivity is level at 300 K.", "The ten checked alloys that were calculated at over 200 µΩ cm came out at 0.5 to 1.4 of their measured values, and mostly too low."]}}, "density_of_states": {"method": "Our sums over the same levels, in r²SCAN without spin, by our plane-wave PAW DFT code, each broadened by exp(−x²/s²) with s = 0.15 eV, and counting both spins.", "known_error": "It wasn't checked against measurements. A measured Sommerfeld coefficient is larger than the bare one, by the electrons' coupling to vibrations and spins.", "at_the_fermi_level_per_ev_and_atom": 0.66}, "notes_on_the_results": {"caution": ["Some or all of this alloy's cells have partly unmixed, into domains about as wide as a cell. So the values can depend on the cell's size, and needn't be a uniform glass's."]}, "run_times": ["r²SCAN ground state and Kubo–Greenwood sums in our DFT code (98 atoms): 168 s on 16 vCPUs (AMD EPYC)."]}